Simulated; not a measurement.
{"formula": "Ag2Hg7P8Br6", "space_group": "C2/m", "property": "Bader charges", "method": {"name": "r²SCAN, with Bader's analysis of the density", "program": "our DFT code", "known_error": "In our tests on over 100 crystals, our DFT code's and VASP's mean charges of an element differed by 0.01 e in the median, and by about 0.3 e at most, in perchlorates, where our DFT code's match a calculation with all the electrons."}, "notes": ["Sites are numbered by element in the order of the structure's list, and are given only where an element's atoms differ by 0.05 e or more.", "A Bader charge is not an oxidation state: in a salt it's usually smaller, and in an alloy it also counts how the atoms share the space.", "Our own script averages the atoms' charges, and gives any maximum of the density on a bond between two like atoms of a non-metal or metalloid to those atoms.", "The values leave out spin–orbit coupling.", "The remaining notes are on the crystal's structure and ground state.", "r²SCAN puts Cu's and Ag's filled d levels too high, so such a compound's gap is typically 0.6 to 1.1 eV too narrow, and can close."], "structure": {"cell": {"a": 12.947, "b": 11.004, "c": 8.174, "beta": 101.17}, "sites": [["Ag", "4e", 0.25, 0.25, 0], ["Hg", "2c", 0, 0, 0.5], ["Hg", "4i", 0.2724, 0, 0.3701], ["Hg", "8j", 0.0511, 0.3186, 0.2637], ["P", "4i", 0.0862, 0, 0.2463], ["P", "4i", 0.4367, 0, 0.568], ["P", "8j", 0.0808, 0.1569, 0.0764], ["Br", "4i", 0.3549, 0, 0.0423], ["Br", "8j", 0.1575, 0.2057, 0.6481]], "relaxed_in": "r²SCAN", "starting_structure": "a measured one from the Crystallography Open Database"}, "values": {"mean_charges_e": {"Ag": 0.47, "Hg": 0.4, "P": -0.03, "Br": -0.58}, "charges_of_unlike_sites_e": {"Hg1": 0.47, "Hg2": 0.41, "Hg3": 0.39}, "mean_basin_volumes_Å3": {"Ag": 20.0, "Hg": 24.9, "P": 19.5, "Br": 33.5}}, "ground_state": {"method": "r²SCAN", "program": "our DFT code", "energy_above_hull_meV_per_atom": 0, "magnetic_order": "none"}, "run_times": {"this_property": ["Our DFT code, r²SCAN single point with Bader charges (23 atoms, 75 k-points): 20 s on 16 vCPUs (Intel Xeon)."]}}